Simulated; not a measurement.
{"formula": "Cr2SiO6", "space_group": "Pnnm", "property": "electric field gradients and quadrupole couplings", "method": {"name": "r²SCAN+U (U = 1 eV on Cr)", "program": "dft", "known_error": "In our tests on 74 crystals, none a known magnet or with a U, 83 quadrupole couplings lay typically 10% from the measured ones, but small ones can be far off, and in four salts with nearly degenerate d orbitals Fe's Mössbauer splittings were mostly 1.6 to 3 times too large."}, "notes": ["The gradients are for atoms at rest. Vzz is the tensor's principal value of largest size. A coupling is the size of eQVzz/h, for the isotope's tabulated quadrupole moment Q (Stone, IAEA, INDC(NDS)-0833, 2021). A site's number counts its element's sites in the structure's order.", "The gradients are those of the magnetic state, whose order, uneven filling of the orbitals or slight distortion can give a site a gradient or an asymmetry that the structure's symmetry forbids. Where it makes a site's atoms differ, the largest is given. An NQR line leaves out the hyperfine field of that order, which would split it.", "The remaining notes are on the crystal's structure and ground state.", "r²SCAN+U can choose the wrong magnetic order, or give one to a crystal that really has none."], "caution": "Some of these results are doubtful; see the notes after them.", "structure": {"cell": {"a": 4.515, "b": 4.783, "c": 7.898}, "sites": [["Cr", "4e", 0, 0, 0.1885], ["Si", "2c", 0, 0.5, 0], ["O", "4g", 0.1906, 0.1857, 0], ["O", "8h", 0.2216, 0.6539, 0.163]], "relaxed_in": "r²SCAN+U (U = 1 eV on Cr)", "starting_structure": "a calculated one from the Open Quantum Materials Database"}, "values": {"sites": {"Cr": {"Vzz_1e21_V_per_m2": 5.0, "asymmetry": 0.36, "isotope": "53Cr", "quadrupole_coupling_size_MHz": 18.1, "highest_NQR_line_MHz": 9.27}, "Si": {"Vzz_1e21_V_per_m2": -2.75, "asymmetry": 0.24}, "O1": {"Vzz_1e21_V_per_m2": -3.51, "asymmetry": 0.15, "Vzz_axis": "at 53° to its shortest bond (to Si)", "isotope": "17O", "quadrupole_coupling_size_MHz": 2.17, "highest_NQR_line_MHz": 0.648}, "O2": {"Vzz_1e21_V_per_m2": -2.89, "asymmetry": 0.88, "Vzz_axis": "at 81° to its shortest bond (to Si)", "isotope": "17O", "quadrupole_coupling_size_MHz": 1.79, "highest_NQR_line_MHz": 0.482}}}, "ground_state": {"method": "r²SCAN+U", "program": "dft", "energy_above_hull_meV_per_atom": 95, "magnetic_order": "ferromagnetic"}, "notes_on_the_results": {"notes": ["By Löwdin's projections, O1's p orbital along the axis of Vzz holds 1.71 electrons, and the two across it 1.63 each on average; O2's p orbital along the axis of Vzz holds 1.68 electrons, and the two across it 1.63 each on average. These counts move charge from anions to cations, so they compare only between sites with like neighbours, and to about 0.03 electron. In our tests an imbalance of under 0.2 electron followed the gradient poorly.", "At Cr and Si, a coarser mesh of k-points may change the gradient by up to a quarter, or by 0.04 × 10²¹ V/m² where it is small.", "Where the asymmetry is near 1, Vzz's sign and axis say little.", "The remaining notes are on the crystal's structure and ground state.", "The electrons with a U may settle in several states, and this is the lowest that a search found in this cell.", "The crystal comes out as a metal with its U, which suits insulators: a U favours moments, and an order of charges or orbitals that would open a gap can be missed."]}, "run_times": {"this_property": ["r²SCAN+U single point with electric field gradients, 2 runs (18 atoms, spin-polarised): 16 s (540 k-points) and 88 s (1,080 k-points) on 16 vCPUs.", "r²SCAN+U single point (18 atoms, 576 k-points, spin-polarised): 64 s on 16 vCPUs (Intel Xeon).", "Together these used 45 vCPU-minutes."]}}